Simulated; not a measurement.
{"formula": "Mn3Ir", "space_group": "Pm-3m", "property": "relaxed structure and ground state", "method": {"name": "AM05", "program": "VASP 6.6.1", "in_general": "The crystal is relaxed with density functional theory in VASP, a plane-wave PAW code, using AM05, a GGA functional, with spin. DFT starts from a learned potential's guess (PET-MAD or PET-OMat) where that lies near the starting structure, and from the starting structure too where the guess goes far. A few collinear magnetic orders are tried wherever a moment survives, and the relaxation keeps the starting symmetry unless such an order lowers it. All this is at 0 K, for perfectly ordered crystals, without zero-point energy, spin–orbit coupling, a Hubbard U or long-range dispersion forces. VASP gives the energies, forces and stresses, and our own optimiser moves the atoms and the cell, with the stress corrected for the finite cutoff."}, "caution": "Some of these results are doubtful; see the notes after them.", "values": {"volume_Å3_per_atom": 11.76, "density_g_per_cm3": 12.6, "formation_energy_eV_per_atom": -0.17, "band_gap_eV": 0.0, "magnetic_order": "ferrimagnetic", "net_spin_moment_μB_per_formula_unit": 1.04, "largest_atomic_spin_moment_μB": 2.22}, "structure": {"cell": {"a": 3.61}, "sites": [["Mn", "3c", 0, 0.5, 0.5], ["Ir", "1a", 0, 0, 0]], "relaxed_in": "AM05", "starting_structure": "a calculated one from the Alexandria database", "before_relaxation": {"space_group": "Pm-3m", "cell": {"a": 3.694}, "sites": [["Mn", "3c", 0, 0.5, 0.5], ["Ir", "1a", 0, 0, 0]]}}, "notes_on_the_results": {"notes": ["Relaxed Mn₃Ir: space group Pm-3m, 4 atoms in the primitive cell, 11.76 Å³ per atom, 12.60 g/cm³", "Neighbours: Mn has 8 Mn at 2.55 Å and 4 Ir at 2.55 Å [cuboctahedron]. Ir has 12 Mn at 2.55 Å [cuboctahedron]. The shortest Ir–Ir distance is 3.61 Å.", "Formation energy: −0.170 eV per atom, from fcc Mn (space group Fm-3m, not its usual form) and fcc Ir (space group Fm-3m).", "Magnetism: ferrimagnetic, with a net moment of 1.04 μB per formula unit (μ₀M = 0.257 T). Spins are opposed in 2/3 of the Mn–Mn pairs at 2.55 Å and in none at 3.61 Å. The moments within atomic spheres, whose radii are about 0.4 of each atom's shortest bond and so grow with it, are Mn 1.61 and −2.22 μB.", "This is the lowest state found from 13 collinear starts. On the structure relaxed from parallel spins, rougher runs with fewer k-points give the states these energies in meV per Mn, by the share of Mn–Mn pairs that are opposed: this order (2/3 at 2.52 Å and none at 3.56 Å), −79; 2/3 at 2.52 Å and 1/3 at 3.56 Å (0.4 to 1.2 μB on Mn), −25; half at 2.52 Å and all at 3.56 Å (1.0 μB on Mn), −9.9; 1/3 at 3.56 Å (0.6 μB on only 1/3 of the Mn), −0.8; no moments, 0. With each relaxed and with the full k-points, this state lies 99 meV per Mn below the state without moments. The list leaves out further states, from −0.4 up.", "This order opposes as many of the nearest spins as it can, but they form triangles, whose three spins can't all be opposed. So a non-collinear order, which this search leaves out, may be lower.", "This order strains the crystal by up to 0.5%, which is averaged out in the structure above.", "Band gap (AM05): none, so it is a metal. The density of states at the Fermi level, averaged over about 0.1 eV, is 0.88 per eV per atom. Its spin polarisation is 8%, in favour of the minority spin."], "on_the_method": {"caveats": ["This order opposes as many of the nearest spins as it can, but they form triangles, whose three spins can't all be opposed. So a non-collinear order, which this search leaves out, may be lower.", "Its ground state is ferrimagnetic by opposed spins, unequal in size or number, on sites that are all alike in the starting structure."]}}, "run_times": {"this_calculation": ["VASP, AM05 single point, 18 runs (light settings): from 11 s (4 atoms, 864 k-points) to 12 min (8 atoms, 250 k-points, spin-polarised) on 16 vCPUs, summing to 28 min.", "The learned potential PET-OMat, finite-difference Hessian to precondition DFT's relaxation, 11 runs (4 atoms): 7 to 8 s each on 4 vCPUs (Intel Xeon), summing to 80 s.", "VASP, AM05 relaxation, 11 runs (4 atoms): from 78 s (2,916 k-points, 3 steps) to 5.4 min (2,304 k-points, spin-polarised, 3 steps) on 16 vCPUs, summing to 27 min.", "VASP, AM05 single point with band energies (4 atoms, 2,304 k-points, bands at 228 k-points, spin-polarised): 2.8 min on 16 vCPUs (AMD EPYC).", "Together these used 15 vCPU-hours."]}}